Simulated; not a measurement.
{"formula": "K3EuV2O8", "space_group": "P2_1/m", "property": "band gap and magnetic moments under pressure", "method": {"name": "r²SCAN, from cells of slightly less and more volume with the shape and atoms relaxed, at 0 K", "program": "dft", "known_error": "In our tests of r²SCAN on nine mostly stiff crystals without moments, the gap's dE/d ln V was on average 1.0 eV from the measured one and its dE/dP 7 meV per GPa, though a soft crystal's error per GPa can be many times that, and those tests say nothing of a magnet's slopes."}, "notes": ["The remaining notes are on the crystal's structure and ground state.", "r²SCAN puts Eu's filled 4f levels too high, which narrows the gap of a compound of divalent Eu or closes it, and its volume can be 5% too small. It also binds trivalent Eu too weakly, by about 0.6 eV for each Eu atom beyond its usual error, in our test against measurement.", "Beside the open 4f shell of trivalent Ce, Eu or Yb, the gap in r²SCAN usually opens at the 4f levels, and was 4 to 8 times too narrow in our tests on five oxides.", "r²SCAN can choose the wrong magnetic order, or give one to a crystal that really has none."], "caution": "Some of these results are doubtful; see the notes after them.", "values": {"gap_slope_with_pressure_meV_per_GPa": 6.9, "gap_slope_with_log_volume_eV": -0.32, "least_direct_gap_slope_with_log_volume_eV": -0.4, "log_moment_slope_with_log_volume": 0.09, "hydrostatic_bulk_modulus_GPa": 46.2}, "structure": {"cell": {"a": 7.498, "b": 5.94, "c": 9.831, "beta": 90.68}, "sites": [["K", "2e", 0.0027, 0.25, 0.192], ["K", "2e", 0.313, 0.25, 0.9198], ["K", "2e", 0.8638, 0.25, 0.5825], ["Eu", "2e", 0.5082, 0.25, 0.2874], ["V", "2e", 0.312, 0.25, 0.5753], ["V", "2e", 0.7405, 0.25, 0.9097], ["O", "2e", 0.2031, 0.25, 0.4222], ["O", "2e", 0.5296, 0.25, 0.5327], ["O", "2e", 0.6669, 0.25, 0.0747], ["O", "2e", 0.9635, 0.25, 0.9071], ["O", "4f", 0.2607, 0.0138, 0.6684], ["O", "4f", 0.3375, 0.5128, 0.1725]], "relaxed_in": "r²SCAN", "starting_structure": "a calculated one from the Materials Project"}, "ground_state": {"method": "r²SCAN", "program": "dft", "energy_above_hull_meV_per_atom": 0, "band_gap_eV": 0.63, "magnetic_order": "ferromagnetic", "kind_of_order_is_decided_in_this_method": false}, "notes_on_the_results": {"notes": ["With 2% less and more volume (steps of 0.02 in ln V), and the shape and atoms relaxed, in the same magnetic order, the pressure changes by +0.99 and −0.86 GPa, which is a bulk modulus of 46.2 GPa. Each 1% of volume changes a by 0.41%, b by 0.37% and c by 0.22%, and the angles too.", "The r²SCAN gap changes by +7 meV when squeezed and by −6 meV when stretched, so dE/d ln V is −0.32 eV and dE/dP is 6.9 meV per GPa.", "The least direct gap changes by +8 meV when squeezed and by −8 meV when stretched, so its dE/d ln V is −0.40 eV and its dE/dP is 8.7 meV per GPa.", "The integral of the spin density's size, which is 0.45 μB per atom, changes by −0.17% when squeezed and by +0.18% when stretched, so d ln m/d ln V is 0.09. The net moment doesn't change.", "A slope of under 1 eV in the volume is within the method's error, so even its sign is unsure.", "The remaining notes are on the crystal's structure and ground state.", "Learned potentials relaxed some other structures of this formula and put them higher, and DFT didn't calculate them, so one may still be lower.", "Its Eu has a moment of about 6 μB, which marks it as trivalent, or nearly so. The real trivalent ion has no moment in its ground state, since its orbital moment, which is left out here, cancels its spin. r²SCAN also puts its one empty majority-spin 4f level at or just above the Fermi level, which closes any real gap or makes it far too narrow.", "The magnetic order is undecided, since the lowest states are too close to rank with confidence.", "The gap depends on the order: in r²SCAN and on the same k-points, another state, with opposed spins and no net moment, has a gap that is 0.09 eV wider."]}, "run_times": {"this_property": ["r²SCAN relaxation in a fixed cell, 9 runs (28 atoms, 90 k-points, spin-polarised): from 69 s (5 steps) to 2.2 min (6 steps) on 16 vCPUs (AMD EPYC), summing to 13 min.", "r²SCAN single point with band energies, 3 runs (28 atoms, 90 k-points, spin-polarised): from 36 s (bands at 39 k-points) to 42 s (bands at 35 k-points) on 16 vCPUs (AMD EPYC), summing to 1.9 min.", "Together these used 4.1 vCPU-hours."]}}